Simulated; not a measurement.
{"formula": "TiNb2C2", "space_group": "C2/c", "property": "vacancy", "of": {"defect": "Ti vacancy", "charge": 0}, "method": {"name": "r²SCAN supercell, relaxed in a fixed cell", "program": "dft", "known_error": "In 25 pure metals the vacancy's energy was 0.3 eV from the measured one on average and up to 1.1 eV off; no alloy or metallic compound was checked, and of magnetic compounds only two oxides, whose O vacancies were 0.3 and 0.9 eV too high."}, "notes": ["It is in a supercell of 60 atoms that repeats every 9.4 Å.", "In the compound the chemical potential of Ti is at most its element's, and wherever it is lower, the vacancy costs less by as much."], "values": {"formation_energy_with_its_atom_put_in_its_element_eV": 4.99, "the_same_with_no_atom_moved_eV": 5.46, "element_as": "ω-Ti (space group P6/mmm, lower in r²SCAN than its usual form)", "change_of_net_moment_muB": 0.0}, "structure": {"cell": {"a": 5.373, "b": 9.43, "c": 5.378, "beta": 109.03}, "sites": [["Ti", "4e", 0, 0.0684, 0.25], ["Nb", "4e", 0, 0.4308, 0.25], ["Nb", "4e", 0, 0.7517, 0.25], ["C", "8f", 0.2457, 0.0829, 0.0015]], "relaxed_in": "r²SCAN", "starting_structure": "a calculated one from the Alexandria database"}, "ground_state": {"method": "r²SCAN", "program": "dft", "energy_above_hull_meV_per_atom": 53, "magnetic_order": "none"}, "notes_on_the_results": {"notes": ["Relaxing moves the nearest atoms: 4 C by 0.06 Å outwards on average.", "A learned potential (PET-OMat) gave DFT its first guess, and found no other low minimum by pushing the atoms around this vacancy."]}, "run_times": {"this_property": ["The learned potential PET-OMat, relaxations of a supercell with a vacancy (59 atoms, 1 defect position): 20 s on 16 vCPUs (AMD EPYC).", "r²SCAN relaxation in a fixed cell, 2 runs (24 k-points): 33 s (60 atoms, 4 steps) and 77 s (59 atoms, 6 steps) on 16 vCPUs (Intel Xeon).", "r²SCAN single point, 4 runs (59 atoms): from 31 s (24 k-points) to 3.0 min (180 k-points) on 16 vCPUs (Intel Xeon), summing to 5.4 min.", "r²SCAN single point, 2 runs (10 atoms): 22 s (144 k-points) and 42 s (1,080 k-points) on 4 vCPUs (Intel Xeon).", "Together these used 2.1 vCPU-hours.", "Its runs, timed or not, include those on the perfect crystal, but not any shared ones behind its element's energy."]}}